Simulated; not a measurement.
{"formula": "CaLaPdPt", "space_group": "F-43m", "property": "relaxed structure and formation energy", "method": {"name": "r²SCAN", "program": "our DFT code", "known_error": "On alloys and other crystals with few anions or none in our tests, it missed measured formation enthalpies by 0.05 eV per atom and volumes by 1.5% on average. Its competing phases and elements may have used any of our builds. Put on one zero, their energies agreed within 0.13 meV per atom in nine of ten, but about one magnetic run in fifty ended in another state."}, "notes": ["A learned potential took the relaxation's first steps, and DFT finished it. No distortion of lower symmetry was looked for, except any that an order of spins or orbitals brings, so the crystal may be unstable against one.", "The values with spin–orbit coupling rest on a further run, with no atom moved. All the others leave it out. In our tests on six compounds, our DFT code and VASP differed by 0.01 eV per atom on average in the coupling's effect on the formation energy.", "The hull is built from a list of measured and predicted phases of these elements, in the same method. Most of those were relaxed by a learned potential and then loosely by DFT, which in a few left the potential's cell as it was.", "In our tests the cohesive energies of 22 transition metals missed by 0.4 eV per atom on average, and a compound carries its elements' errors in proportion.", "The states at the Fermi level are averaged over about 0.1 eV.", "Our list of phases has no other structure of this formula, so none was compared."], "values": {"formation_energy_eV_per_atom": -0.926, "energy_above_hull_meV_per_atom": 45, "cohesive_energy_eV_per_atom": 4.88, "band_gap_eV": 0.0, "states_at_fermi_level_per_eV_per_atom": 0.53, "unenhanced_sommerfeld_coefficient_mJ_per_K2_per_mol_of_atoms": 1.25, "density_g_per_cm3": 8.71, "volume_Å3_per_atom": 22.89, "magnetic_order": "none", "formation_energy_with_spin_orbit_eV_per_atom": -0.9, "band_gap_with_spin_orbit_eV": 0.0, "states_at_fermi_level_with_spin_orbit_per_eV_per_atom": 0.53, "dimensions_of_bonding": 3, "is_polar": false, "nearest_neighbours_Å": {"Ca–Pd": 3.1, "Ca–Pt": 3.1, "La–Pd": 3.1}, "neighbours": {"Ca": "4 Pd at 3.10 Å, 4 Pt at 3.10 Å and 6 La at 3.58 Å", "La": "4 Pd at 3.10 Å, 4 Pt at 3.10 Å and 6 Ca at 3.58 Å", "Pd": "4 La at 3.10 Å, 4 Ca at 3.10 Å and 6 Pt at 3.58 Å", "Pt": "4 Ca at 3.10 Å, 4 La at 3.10 Å and 6 Pd at 3.58 Å"}, "lowest_mixture_of_other_formulas": [{"formula": "CaPd", "space_group": "Cmcm", "share_of_atoms": 0.5, "formation_energy_eV_per_atom": -0.67, "structure_is_by_analogy": true}, {"formula": "LaPt", "space_group": "Cmcm", "share_of_atoms": 0.5, "formation_energy_eV_per_atom": -1.273, "structure_is_from": "the Materials Project"}], "energy_above_that_mixture_meV_per_atom": 45}, "structure": {"cell": {"a": 7.155}, "sites": [["Ca", "4a", 0, 0, 0], ["La", "4b", 0.5, 0.5, 0.5], ["Pd", "4c", 0.25, 0.25, 0.25], ["Pt", "4d", 0.75, 0.75, 0.75]], "relaxed_in": "r²SCAN", "before_relaxation": {"source": "a calculated one from the Alexandria database", "space_group": "F-43m", "cell": {"a": 7.186}, "sites": [["Ca", "4a", 0, 0, 0], ["La", "4b", 0.5, 0.5, 0.5], ["Pd", "4c", 0.25, 0.25, 0.25], ["Pt", "4d", 0.75, 0.75, 0.75]]}}, "notes_on_the_results": {"notes": ["The formation energy is relative to fcc Ca, double hcp La, fcc Pd (ferromagnetic in r²SCAN, unlike the real metal; the moments lower that metal by about 10 meV per Pd atom) and fcc Pt.", "No lower state came from starting with parallel or opposed spins."]}, "run_times": {"relaxation_and_ground_state": ["The learned potential PET-MAD, first guess at the structure, which DFT may not use (4 atoms): 9 s on 4 vCPUs (AMD EPYC).", "Our DFT code, r²SCAN single point, 14 runs: from 4 s (4 atoms, 8×8×8 k-mesh, light settings) to 32 s (8 atoms, 216 k-points, spin-polarised, light settings) on 4 vCPUs, summing to 2.5 min.", "Our DFT code, r²SCAN relaxation, 2 runs (4 atoms, 4 steps): 11 s (432 k-points) and 13 s (13×13×13 k-mesh) on 4 vCPUs.", "Our DFT code, r²SCAN single point with band energies (4 atoms, 8×8×8 k-mesh, bands at 96 k-points): 17 s on 4 vCPUs (Intel Xeon).", "Our DFT code, r²SCAN single point with density of states (4 atoms, 12×12×12 k-mesh): 22 s on 4 vCPUs (Intel Xeon).", "Our DFT code, r²SCAN+SOC single point with density of states (4 atoms, 12×12×12 k-mesh): 29 s on 16 vCPUs (Intel Xeon).", "Together these used 22 vCPU-minutes."]}}